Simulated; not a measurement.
{"formula": "Sr2ZnSbN", "space_group": "P2_1/m", "property": "lattice thermal conductivity", "of": {"temperature_K": 300}, "method": {"name": "the phonons' Boltzmann equation with three-phonon, four-phonon and isotope scattering, and wave-like tunnelling between branches, on forces from r²SCAN+rVV10", "program": "The DFT code, phono3py 4.13 and FourPhonon 1.3, with our own scripts for the force constants", "known_error": "In our test of r²SCAN near 300 K on 44 crystals that are bonded in three dimensions, it lay typically 13% above single crystals' measured values and 50% above polycrystals', and one in ten was off by a factor of 2."}, "notes": ["The crystal is taken as perfectly ordered, and any mixing of its elements on one kind of site, as in a solid solution, would usually lower the conductivity, and greatly if their masses differ widely.", "The conductivity is a mean over directions, for the perfect lattice as it is at 0 K, whether or not that survives to this temperature.", "The force constants were fitted to the forces in 142 randomly displaced supercells, with Born charges found by perturbation theory with r²SCAN.", "The strongest bonds set the cubic forces' share, which says little of a loosely held atom.", "The carriers' medians are weighted by the heat that each mode carries, and that of the free path needn't be the product of the other two. These medians follow whichever modes still carry the heat, so more scattering can raise them.", "Branches are counted from the lowest at each wavevector.", "The phonons' mesh has 945 wavevectors, and a listed mode's share of the heat is that of all its equivalent wavevectors together. The modes nearest Γ also stand for the longer waves that the mesh misses, so their shares, and those of the lowest frequencies, depend on the mesh.", "Tunnelling between branches is in the conductivity, and is left out of the shares of the heat and of the medians.", "An element's sites are numbered in the order in which the structure lists them.", "Wavevectors q are in the reciprocal axes of the conventional cell.", "The values leave out spin–orbit coupling.", "The remaining notes are on the crystal's structure and ground state.", "Without spin–orbit coupling, a narrow gap in r²SCAN+rVV10 of a compound of Sb, Te, Hg or Tl can be too wide as well as too narrow."], "structure": {"cell": {"a": 7.069, "b": 4.184, "c": 8.776, "beta": 108.42}, "sites": [["Sr", "2e", 0.1888, 0.25, 0.3687], ["Sr", "2e", 0.1959, 0.25, 0.9686], ["Zn", "2e", 0.5506, 0.25, 0.7585], ["Sb", "2e", 0.68, 0.25, 0.3011], ["N", "2e", 0.8327, 0.25, 0.8316]], "relaxed_in": "r²SCAN+rVV10", "starting_structure": "a calculated one from the Alexandria database"}, "values": {"conductivity_W_per_m_K": 3.1, "conductivity_by_axis_W_per_m_K": {"a": 2.9, "b": 4.2, "c": 2.1}, "principal_conductivities_W_per_m_K": [2.1, 3.1, 4.2], "isotopically_pure_conductivity_W_per_m_K": 3.1, "conductivity_in_100_nm_grains_W_per_m_K": 2.2, "conductivity_by_axis_within_one_100_nm_grain_W_per_m_K": {"a": 2.0, "b": 3.2, "c": 1.4}, "frequency_below_which_heat_is_carried_in_100_nm_grains_cm-1": {"50%": 61, "90%": 112}, "percent_of_heat_by_the_lowest_three_branches_in_100_nm_grains": 58, "lattice_thermal_diffusivity_mm2_per_s": 2.0, "isochoric_heat_capacity_MJ_per_m3_K": 1.55, "heat_carriers": {"median_free_path_nm": 25, "median_speed_km_per_s": 2.2, "median_lifetime_ps": 11, "percent_of_heat_capacity_that_carries_half_the_heat": 1.5}, "frequency_below_which_heat_is_carried_cm-1": {"50%": 50, "90%": 103}, "percent_of_heat_by_frequency_cm-1": {"0 to 20": 11, "20 to 40": 28, "40 to 60": 22, "60 to 80": 18, "80 to 100": 9, "100 to 120": 5, "120 to 140": 1, "over 140": 5}, "percent_of_heat_by_branch": {"1": 22, "2": 22, "3": 24, "4": 6, "5": 6, "6": 4, "7 to 30": 16}, "modes_that_carry_the_most_heat": [{"branch": 3, "at": "q = (0, 1/15, 0)", "equivalent_wavevectors": 2, "frequency_cm-1": 26, "speed_km_per_s": 4.8, "lifetime_ps": 43, "percent_of_heat": 2.1}, {"branch": 1, "at": "q = (1/9, 0, 0)", "equivalent_wavevectors": 2, "frequency_cm-1": 13, "speed_km_per_s": 2.3, "lifetime_ps": 180, "percent_of_heat": 2.0}, {"branch": 3, "at": "q = (1/9, 1/15, 0)", "equivalent_wavevectors": 4, "frequency_cm-1": 35, "speed_km_per_s": 4.5, "lifetime_ps": 26, "percent_of_heat": 1.9}, {"branch": 2, "at": "q = (0, 1/15, 1/7)", "equivalent_wavevectors": 4, "frequency_cm-1": 20, "speed_km_per_s": 2.5, "lifetime_ps": 85, "percent_of_heat": 1.9}, {"branch": 3, "at": "q = (0, 0, 1/7)", "equivalent_wavevectors": 2, "frequency_cm-1": 22, "speed_km_per_s": 3.9, "lifetime_ps": 55, "percent_of_heat": 1.8}, {"branch": 1, "at": "q = (0, 0, 1/7)", "equivalent_wavevectors": 2, "frequency_cm-1": 13, "speed_km_per_s": 2.2, "lifetime_ps": 160, "percent_of_heat": 1.7}, {"branch": 3, "at": "q = (1/9, 0, −1/7)", "equivalent_wavevectors": 2, "frequency_cm-1": 26, "speed_km_per_s": 3.9, "lifetime_ps": 50, "percent_of_heat": 1.7}, {"branch": 3, "at": "q = (1/9, 0, 0)", "equivalent_wavevectors": 2, "frequency_cm-1": 25, "speed_km_per_s": 4.4, "lifetime_ps": 34, "percent_of_heat": 1.4}], "heat_capacity_weighted_anharmonic_linewidth_percent_of_frequency": 2.0, "cubic_forces_at_classical_thermal_displacements_percent_of_harmonic": 19, "four_phonon_percent_of_heat_carrying_phonons_scattering": 8, "tunnelling_percent_of_conductivity": 4}, "ground_state": {"method": "r²SCAN+rVV10", "program": "dft", "energy_above_hull_meV_per_atom": 0, "magnetic_order": "none"}, "notes_on_the_results": {"notes": ["The direction of the lowest principal value lies 2° from c.", "The conductivity would be 10% higher without four-phonon scattering, and 1% lower in the relaxation-time approximation.", "Our own correction for the longest sound waves, which phono3py's mesh samples poorly, gives 10% of the conductivity.", "The grains' walls are taken to scatter every phonon. The conductivity in grains includes 0.12 W/(m K) of tunnelling, which was calculated again with the walls' scattering added to the modes' widths. The values by axis within one grain include tunnelling.", "Tunnelling isn't calculated again for the mean values without four-phonon scattering and with one isotope of each element, but is held at 0.12 W/(m K).", "By the fitted force constants, the lowest optical mode at Γ is 58 cm⁻¹, with 42% of its kinetic energy on Sr (35% on Sr1), 34% on Zn and 22% on Sb; and the lowest mode of the waves that double the cell, at q = (0, 0, 1/2), is 36 cm⁻¹, moving the atoms mostly along a, with 43% of its kinetic energy on Sr (27% on Sr2 and 16% on Sr1), 32% on Sb and 21% on Zn. Under 40 cm⁻¹ the fit can be off by tens of cm⁻¹, and can hide a weak instability. A mode can be low because its atoms are heavy, so these shares needn't show which atom is held most loosely.", "A separate calculation of its harmonic spectrum, by frozen waves, found no imaginary mode at its own wavevectors."]}, "run_times": {"this_property": ["Drawing of randomly displaced supercells: 1 s on 4 vCPUs (AMD EPYC).", "r²SCAN+rVV10 single point, 112 runs: from 10 s (40 atoms, 8 k-points) to 36 s (50 atoms, 24 k-points) on 16 vCPUs (AMD EPYC), summing to 26 min.", "r²SCAN+rVV10 single point, 34 runs: from 17 s (30 atoms, 8 k-points) to 32 s (30 atoms, 2×2×2 k-mesh) on 4 vCPUs (AMD EPYC), summing to 12 min.", "r²SCAN DFPT permittivity and Born charges with their ground state (10 atoms, 96 k-points, 260-point k-mesh for the density and further k-points of its own for the field's response): 94 s on 16 vCPUs (AMD EPYC).", "phono3py and FourPhonon, phonon Boltzmann transport with three-phonon scattering and randomly sampled four-phonon processes, after a fit of force constants to given forces (10 atoms, 945 three-phonon q-points): 5.8 min on 16 vCPUs (AMD EPYC).", "Together these used 9.8 vCPU-hours."]}}